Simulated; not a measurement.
{"formula": "RbSrZnBr5", "space_group": "C2/c", "property": "Bader charges", "method": {"name": "r²SCAN+rVV10, with Bader's analysis of the density", "program": "our DFT code", "known_error": "In our tests on over 100 crystals, our DFT code's and VASP's mean charges of an element differed by 0.01 e in the median, and by about 0.3 e at most, in perchlorates, where our DFT code's match a calculation with all the electrons."}, "notes": ["Sites are numbered by element in the order of the structure's list, and are given only where an element's atoms differ by 0.05 e or more.", "A Bader charge is not an oxidation state: in a salt it's usually smaller, and in an alloy it also counts how the atoms share the space.", "Our own script averages the atoms' charges, and gives any maximum of the density on a bond between two like atoms of a non-metal or metalloid to those atoms.", "The remaining notes are on the crystal's structure and ground state.", "The gap of a halide in r²SCAN+rVV10 is typically 25 to 35% too narrow, by our tests."], "values": {"mean_charges_e": {"Rb": 0.87, "Sr": 1.59, "Zn": 1.05, "Br": -0.7}, "charges_of_unlike_sites_e": {"Br1": -0.79, "Br2": -0.67, "Br3": -0.68}, "mean_basin_volumes_Å3": {"Rb": 30.2, "Sr": 19.6, "Zn": 13.9, "Br": 43.9}}, "structure": {"cell": {"a": 9.535, "b": 12.847, "c": 10.301, "beta": 113.27}, "sites": [["Rb", "4e", 0, 0.3589, 0.25], ["Sr", "4a", 0, 0, 0], ["Zn", "4e", 0, 0.6848, 0.25], ["Br", "4e", 0, 0.1038, 0.25], ["Br", "8f", 0.1275, 0.2121, 0.6344], ["Br", "8f", 0.1712, 0.4235, 0.9406]], "relaxed_in": "r²SCAN+rVV10", "starting_structure": "a calculated one from the Alexandria database"}, "ground_state": {"method": "r²SCAN+rVV10", "program": "our DFT code", "energy_above_hull_meV_per_atom": 53, "magnetic_order": "none"}, "notes_on_the_results": {"notes": ["The basins leave out 2% of the cell, where the density is under 0.001 electrons per bohr³."]}, "run_times": {"this_property": ["Our DFT code, r²SCAN+rVV10 single point with Bader charges (16 atoms, 84 k-points): 16 s on 16 vCPUs (Intel Xeon)."]}}